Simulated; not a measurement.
{"formula": "Ca2LaZn4", "space_group": "Immm", "property": "electric field gradients and quadrupole couplings", "method": {"name": "r²SCAN", "program": "dft", "known_error": "In our tests on 74 crystals, 83 quadrupole couplings of various elements lay typically 10% from the measured ones, and within 25% four times in five, though small ones can be far off."}, "notes": ["The gradients are for atoms at rest. Vzz is the tensor's principal value of largest size. A coupling is the size of eQVzz/h, for the isotope's tabulated quadrupole moment Q (Stone, IAEA, INDC(NDS)-0833, 2021). A site's number counts its element's sites in the structure's order."], "caution": "Some of these results are doubtful; see the notes after them.", "values": {"sites": {"Ca": {"Vzz_1e21_V_per_m2": -0.31, "asymmetry": 0.07, "isotope": "43Ca", "quadrupole_coupling_size_MHz": 0.304, "highest_NQR_line_MHz": 0.065}, "La": {"Vzz_1e21_V_per_m2": 4.65, "asymmetry": 0.6, "Vzz_axis": "along c", "isotope": "139La", "quadrupole_coupling_size_MHz": 23.2, "highest_NQR_line_MHz": 4.78}, "Zn1": {"Vzz_1e21_V_per_m2": 6.0, "asymmetry": 0.38, "isotope": "67Zn", "quadrupole_coupling_size_MHz": 17.7, "highest_NQR_line_MHz": 5.17}, "Zn2": {"Vzz_1e21_V_per_m2": 6.26, "asymmetry": 0.36, "isotope": "67Zn", "quadrupole_coupling_size_MHz": 18.5, "highest_NQR_line_MHz": 5.4}}}, "structure": {"cell": {"a": 3.987, "b": 4.519, "c": 19.298}, "sites": [["Ca", "4i", 0, 0, 0.312], ["La", "2b", 0, 0.5, 0.5], ["Zn", "4i", 0, 0, 0.1346], ["Zn", "4j", 0.5, 0, 0.4337]], "relaxed_in": "r²SCAN", "starting_structure": "a calculated one from the Alexandria database"}, "ground_state": {"method": "r²SCAN", "program": "dft", "energy_above_hull_meV_per_atom": 18, "magnetic_order": "none"}, "notes_on_the_results": {"notes": ["At Ca, Zn1 and Zn2, a coarser mesh of k-points may change the gradient by up to a quarter, or by 0.04 × 10²¹ V/m² where it is small."]}, "run_times": {"this_property": ["r²SCAN single point with electric field gradients, 2 runs (7 atoms): 11 s (1,296 k-points) and 20 s (2,352 k-points) on 16 vCPUs (AMD EPYC)."]}}